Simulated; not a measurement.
{"formula": "BSeF", "space_group": "P3m1", "property": "electric field gradients and quadrupole couplings", "method": {"name": "r²SCAN+rVV10", "program": "dft", "known_error": "In our tests on 74 crystals, 83 quadrupole couplings of various elements lay typically 10% from the measured ones, and within 25% four times in five, though small ones can be far off."}, "notes": ["The gradients are for atoms at rest. Vzz is the tensor's principal value of largest size. A coupling is the size of eQVzz/h, for the isotope's tabulated quadrupole moment Q (Stone, IAEA, INDC(NDS)-0833, 2021).", "The remaining notes are on the crystal's structure and ground state.", "The gap in r²SCAN+rVV10 is typically 20 to 30% too narrow, by our tests."], "values": {"sites": {"B": {"Vzz_1e21_V_per_m2": -0.61, "asymmetry": 0.0, "Vzz_axis": "along c (towards a neighbouring F)", "isotope": "11B", "quadrupole_coupling_size_MHz": 0.6, "highest_NQR_line_MHz": 0.3}, "Se": {"Vzz_1e21_V_per_m2": -26.1, "asymmetry": 0.0}, "F": {"Vzz_1e21_V_per_m2": 15.0, "asymmetry": 0.0}}}, "structure": {"cell": {"a": 3.276, "c": 5.102}, "sites": [["B", "1a", 0, 0, 0], ["Se", "1b", "1/3", "2/3", 0.1802], ["F", "1a", 0, 0, 0.7373]], "relaxed_in": "r²SCAN+rVV10", "starting_structure": "a calculated one from the Alexandria database"}, "ground_state": {"method": "r²SCAN+rVV10", "program": "dft", "energy_above_hull_meV_per_atom": 29, "magnetic_order": "none"}, "notes_on_the_results": {"notes": ["By Löwdin's projections, B's p orbital along the axis of Vzz holds 0.58 electrons, and the two across it 0.74 each on average. These counts move charge from anions to cations, so they compare only between sites with like neighbours, and to about 0.03 electron. In our tests an imbalance of under 0.2 electron followed the gradient poorly."]}, "run_times": {"this_property": ["r²SCAN+rVV10 single point with electric field gradients (3 atoms, 972 k-points): 7 s on 4 vCPUs (AMD EPYC).", "r²SCAN+rVV10 single point (3 atoms, 972 k-points): 9 s on 4 vCPUs (AMD EPYC).", "Together these used 64 vCPU-seconds."]}}